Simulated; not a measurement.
{"material": "amorphous Si₄₉Al₃₄Ca₁₇ oxide", "nominal_atomic_percent": {"Al": 12.78, "Ca": 6.39, "O": 62.41, "Si": 18.42}, "how_its_cells_were_made": "The learned potential PET-MAD-S 1.6 cooled 6 melts of about 97 atoms (starting temperature 3800 to 4400 K) at 84 to 96 K/ps, with its pressure corrected to DFT's, to 45% of their starting temperature, and then to 300 K in a few ps. VASP, in r²SCAN+rVV10 without spin, then relaxed each glass's atoms and volume at 0 K. Springs kept the hot anions from pairing. So fast a quench leaves more disorder than a real glass has, and the composition may really crystallise or unmix.", "cell": "Number 1 of 6. One cell's values scatter about the glass's.", "atoms_in_the_cell": {"Al": 12, "Ca": 6, "O": 60, "Si": 18}, "structure": {"method": "A learned potential's quench, last relaxed in r²SCAN+rVV10 by our DFT code.", "cubic_cell_side_angstrom": 10.819, "positions_angstrom": {"Al": [[10.29, 4.79, 4.61], [7.24, 3.14, 10.63], [10.23, 9.98, 9.65], [1.64, 6.69, 5.1], [4.44, 4.2, 9.45], [5.62, 0.28, 10.42], [1.54, 0.29, 2.47], [3.26, 2.05, 0.53], [9.08, 0.69, 7.18], [1.34, 0.33, 7.42], [8.43, 8.57, 2.48], [3.9, 4.71, 1.6]], "Ca": [[2.56, 3.05, 5.98], [7.47, 10.62, 4.66], [0.62, 7.97, 7.79], [7.33, 5.86, 3.21], [9.31, 6.26, 10.57], [4.96, 2.14, 3.67]], "O": [[6.88, 7.9, 7.9], [0.66, 5.76, 3.59], [5.01, 5.45, 2.77], [4.96, 2.69, 5.95], [6.03, 10.25, 1.22], [9.59, 4.13, 7.18], [4.18, 3.01, 1.61], [6.99, 4.1, 7.11], [9.43, 1.09, 5.52], [9.27, 7.99, 6.76], [5.69, 3.19, 9.94], [10.51, 10.73, 8.0], [3.0, 9.4, 5.02], [0.32, 2.87, 10.05], [2.86, 7.8, 0.21], [8.58, 7.07, 1.69], [0.23, 0.79, 3.46], [0.67, 8.82, 10.04], [2.23, 5.1, 1.56], [7.1, 1.31, 2.89], [4.62, 7.51, 9.12], [10.39, 4.83, 1.34], [2.92, 3.32, 10.01], [4.32, 5.51, 10.75], [4.15, 9.06, 2.71], [3.08, 0.56, 3.25], [10.72, 6.05, 8.67], [7.16, 1.29, 0.17], [7.94, 10.19, 7.01], [3.4, 3.93, 4.16], [1.37, 3.96, 7.92], [1.56, 1.57, 1.11], [5.41, 5.24, 5.35], [9.78, 2.36, 1.48], [5.27, 10.77, 4.47], [10.27, 0.46, 10.71], [2.2, 9.68, 7.51], [3.19, 6.55, 4.32], [9.13, 6.22, 4.84], [5.41, 7.73, 0.8], [8.54, 10.16, 1.75], [7.78, 4.05, 1.24], [0.62, 5.45, 6.05], [0.41, 7.96, 5.19], [6.7, 8.46, 3.0], [0.24, 3.17, 4.82], [8.35, 1.97, 8.04], [4.4, 4.51, 7.75], [9.02, 4.13, 3.48], [8.96, 8.87, 9.18], [2.02, 1.53, 8.43], [0.58, 7.13, 1.2], [8.94, 8.8, 4.18], [5.84, 9.93, 9.19], [1.42, 9.59, 1.66], [1.23, 1.11, 5.88], [4.69, 8.94, 6.96], [8.26, 4.1, 9.5], [4.01, 0.7, 10.68], [2.47, 7.33, 6.64]], "Si": [[7.39, 0.44, 1.61], [5.54, 8.83, 1.97], [3.14, 8.79, 6.51], [3.92, 10.14, 3.92], [4.27, 7.16, 10.64], [9.23, 3.81, 1.94], [4.2, 5.32, 4.21], [8.22, 8.76, 7.73], [0.05, 1.81, 0.44], [0.11, 4.96, 7.54], [5.46, 4.08, 6.56], [9.65, 7.72, 5.16], [1.63, 2.9, 9.1], [8.26, 3.57, 7.96], [1.42, 8.41, 0.61], [0.83, 5.71, 1.98], [0.03, 1.56, 4.85], [5.49, 8.63, 8.32]]}}, "density": {"method": "The volume that VASP's r²SCAN+rVV10 gave after the learned potential's quench.", "known_error": "It was 4% from the measured density (root mean square) in 45 oxide glasses and dense films.", "g_per_cm3": 2.66}, "thermal_conductivity": {"method": "Calculated by the harmonic theory of Allen and Feldman, in r²SCAN+rVV10 without spin, by our plane-wave PAW DFT code. That relaxed the cell's atoms again at its volume, to 0.003 eV/Å, and found its force constants by perturbation theory, at 500 eV and Γ. They were interpolated to 4×4×4 wavevectors, with the long-ranged forces of the Born charges. A mode's diffusivity sums its couplings to the others by the heat flux, and we gave that sum's delta function a Gaussian's standard deviation of 1.5 meV, which is four spacings of the lower half of the modes. The modes have Bose–Einstein statistics, and the structure is frozen at every temperature. Anharmonicity, the long free paths of sound waves, any electrons' heat and a film's interfaces are left out.", "known_error": "It usually reads low, and it failed its check on films. For about 55 bulk oxide glasses at room temperature, it gave a median 0.8 of the measured value, and 0.65 to 1.1 for eight in ten. About a quarter of those were measured as diffusivities, which we multiplied by our own heat capacities. For 19 oxide and nitride films the median was 0.8 too, but that range was 0.5 to 1.6, and it predicted the changes between one laboratory's films no better than assuming none. In–Zn and In–Ga–Zn oxides read 0.45 to 0.75, and no oxide of Hf or Zr could be checked. Other temperatures are nearly unchecked, and the cold values can be much lower still, as Si₃N₄'s was at 100 K.", "at_300_k_w_per_m_k": 0.985, "along_x_y_and_z_at_300_k_w_per_m_k": [0.987, 0.927, 1.04], "by_temperature_w_per_m_k": {"100 K": 0.488, "150 K": 0.686, "200 K": 0.821, "250 K": 0.915, "300 K": 0.985, "400 K": 1.08, "500 K": 1.13, "600 K": 1.17}}, "dielectric_response": {"method": "Perturbation theory in r²SCAN+rVV10 by our DFT code, on a shifted 2×2×2 mesh, with the ions' part from the harmonic modes at Γ. One soft mode can dominate that part in a cell.", "known_error": "These weren't themselves checked against measurements. In 356 oxide cells both constants were a median 2% above those of a method in VASP, whose static constant erred by about 25% against measured oxides. That one was 1.6 to 1.8 times too high for five of nine films with much La or Zr, and only 0.4 to 0.6 of the four highest measured constants, those of Nb₂O₅, SrTa₂O₆, LaLuO₃ and a bismuth borate.", "electronic_dielectric_constant": 2.49, "static_dielectric_constant": 6.28, "mean_born_charges_e": {"Al": 2.68, "Ca": 2.35, "O": -1.71, "Si": 3.13}}, "run_times": ["r²SCAN+rVV10 relaxation, perturbation theory with a field and Allen–Feldman sums in our DFT code (96 atoms): 324 s on 16 vCPUs (AMD EPYC)."]}